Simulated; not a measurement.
{"property": "migration barrier, by several methods", "host": "YF3", "host_structure": "orthorhombic", "defect": "interstitial Zn", "charge": 2, "unpaired_electrons": 0, "definition": "The highest point of the lowest path that was found on which the guest can travel without end in at least one direction, counted from the defect's lowest form (a form is a relaxed local minimum), at a fixed charge and spin. As for diffusion in equilibrium, the path needn't pass through that form, though a guest that starts there has to get out of it first. The guest may take a host atom's site while that atom stays beside it (within 3.3 Å for the lowest form, unless the path has a lower one, and about 4.6 Å on the way, or 0.3 Å more in the larger cell). It leaves out the energy to form the defect, and any trapping at others. That path is r²SCAN's, for travel along [0 1 0]. A rough first look in r²SCAN tried the charges +2 and 0. This one was taken as the lowest of those over part of the gap. It needn't be the stable one at a given Fermi level.", "in_every_method": "The structures are r²SCAN's, in fixed supercells on the host's r²SCAN lattice, and the other methods' values are at those. A method shares the doubts of those that it builds on. There is no zero-point, thermal or spin–orbit term, and the two functionals have no added dispersion term. The values are for supercells with no spin polarisation, and a state with opposite moments on two parts of the defect can be lower. A charged cell has a uniform background, and no correction, which would nearly cancel in a barrier.", "check_against_measurements": "Only the two functionals were set against measurements of anything like this defect. The search can miss a lower form or path, which no later method would mend, and a measured barrier can include trapping or be along a harder direction.", "methods": [{"method": "r²SCAN", "program": "dft", "how": "Plane-wave PAW DFT, on the host's r²SCAN lattice, with the supercell fixed and all atoms free. Forms were relaxed from many starts and joined by climbing-image elastic bands, in r²SCAN at 420 eV, in 64 sites with one mean-value k-point. The search then went on from its low forms and hops in 256 sites with the Γ point. In all it took 70 relaxations and 25 bands in r²SCAN. r²SCAN's barrier is from single points on the deciding structures, at 520 eV with one mean-value k-point. Those runs were made earlier, and aren't among the times below.", "known_error": "It missed 10 loosely measured barriers of interstitials, most in nitrides, by 0.43 eV on average (at worst 1.15 too low).", "barrier_eV": 1.44}, {"method": "HSE06", "program": "dft", "how": "r²SCAN's value, plus the change from r²SCAN to HSE06 in self-consistent single points, in 64 sites at 520 eV with one mean-value k-point.", "known_error": "With its own structures it did about as well as r²SCAN on those.", "barrier_eV": 1.43}, {"method": "RPA+ on r²SCAN's orbitals", "program": "dft", "how": "r²SCAN's value, plus the change from r²SCAN to exact exchange with random-phase correlation and a local short-range correction, evaluated once on r²SCAN's orbitals. That is for the whole cell of 64 sites at 500 eV, without the cores' correlation, at the one k-point (½, ½, 0).", "known_error": "It wasn't checked on this sort of defect, and was no nearer than r²SCAN to other guests' measured barriers. Another k-point moved its change by up to 0.24 eV in a test with a small gap, and by 0.03 or less in four others.", "barrier_eV": 1.51, "each_run_with_its_scf": ["6.3 minutes on 32 vCPUs, with 14 GiB", "7.0 minutes on 32 vCPUs, with 14 GiB"]}, {"method": "RPA+ on HSE06's orbitals", "program": "dft", "how": "HSE06's value, plus the change from HSE06 to exact exchange with random-phase correlation and a local short-range correction, evaluated once on HSE06's orbitals. That is for the whole cell of 64 sites at 500 eV, without the cores' correlation, at the one k-point (½, ½, 0).", "known_error": "It wasn't checked on this sort of defect, and was no nearer than r²SCAN to other guests' measured barriers. Other k-points moved its change by up to 0.05 eV in five hops in Si and Ge.", "barrier_eV": 1.52, "each_run_with_its_scf": ["9.0 minutes on 32 vCPUs, with 20 GiB", "9.1 minutes on 32 vCPUs, with 20 GiB"]}, {"method": "CCSD(T) embedded in RPA+", "program": "dft", "how": "The value in RPA+ on HSE06's orbitals, plus the change when coupled cluster with singles, doubles and perturbative triples replaces it for 74 electrons on and around 1 Zn and 8 F, in the same cell and at the same k-point. It keeps about 8 to 11 virtual natural orbitals for each occupied one, with an MP2 correction for more. The rest of the crystal stays in RPA+.", "known_error": "It wasn't checked on this sort of defect, and was no nearer than r²SCAN to other guests' measured barriers. A larger region or more virtual orbitals moved it by up to 0.03 eV in five simple closed-shell hops.", "barrier_eV": 1.52, "each_run_with_its_scf_and_rpa": ["47.7 minutes on 32 vCPUs, with 37 GiB", "52.5 minutes on 32 vCPUs, with 37 GiB"]}], "warnings_in_those_runs": {"correlation_precision": "With these settings, the correlated method runs partly below double precision."}, "structures": {"about": "r²SCAN's places in the smaller cell, in Å, of the atoms near the change, at the minimum and then at the saddle, where like atoms are paired by nearness. The saddle needn't lie beside the minimum, so the arrows needn't show a single hop, and an atom's periodic image may be nearer to the guest than the place that is shown. A star marks CCSD(T)'s region.", "unit_cell_ang": [[6.374, 0.0, 0.0], [0.0, 6.862, 0.0], [0.0, 0.0, 4.377]], "supercell_ang": [[6.374, 6.862, 0.0], [-6.374, 6.862, 0.0], [-6.374, 0.0, 8.754]], "atoms": ["Zn* 0.00 0.00 0.00 → -1.29 -1.71 -0.45", "F* 0.25 -1.82 -0.53 → 0.49 -1.72 -0.84", "F* -2.13 -2.97 0.58 → -2.09 -2.99 0.73", "F* -1.93 -0.42 0.54 → -2.09 -0.44 0.73", "F* -0.24 1.82 0.53 → -0.15 1.72 0.36", "F* -2.97 -1.70 -1.80 → -2.84 -1.72 -1.65", "F* -0.96 0.47 -1.66 → -1.02 0.21 -1.59", "F* 0.96 -0.47 1.66 → 0.84 -0.50 1.62", "F* 1.93 0.42 -0.54 → 2.13 0.42 -0.51", "F -1.07 -3.86 -1.66 → -1.02 -3.64 -1.59", "Y -0.82 -1.82 -2.62 → -0.62 -1.72 -2.98", "Y -0.98 -1.83 2.25 → -0.94 -1.72 2.48", "F -1.03 0.43 2.75 → -1.05 0.50 2.79", "F 1.03 -0.43 -2.75 → 1.15 -0.37 -2.86", "Y -4.02 -1.74 0.24 → -4.15 -1.72 0.35", "Y -2.42 1.81 -0.35 → -2.35 1.76 -0.27", "Y 2.42 -1.81 0.35 → 2.36 -1.72 0.35", "Y 0.98 1.83 -2.25 → 0.86 1.71 -1.90", "F 0.96 -2.98 1.70 → 0.84 -2.93 1.62", "Y 0.83 1.82 2.62 → 0.84 1.72 2.44"]}, "run_times": ["r²SCAN single point, in the DFT code, 2 runs (65 atoms): 7 to 8 s each on 16 vCPUs (AMD EPYC).", "HSE06 single point, in the DFT code, 2 runs (65 atoms): 27 to 28 s each on 16 vCPUs (AMD EPYC).", "RPA+ single point on r²SCAN's orbitals, in the DFT code, 2 runs (65 atoms): 381 to 421 s each on 32 vCPUs (AMD EPYC).", "RPA+ single point on HSE06's orbitals, in the DFT code, 2 runs (65 atoms): 543 to 545 s each on 32 vCPUs (AMD EPYC).", "CCSD(T) within RPA+ single point on HSE06's orbitals, in the DFT code, 2 runs (65 atoms): 2,864 to 3,149 s each on 32 vCPUs (AMD EPYC)."]}